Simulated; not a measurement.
{"formula": "SrCa(SO4)2", "space_group": "P-3m1", "property": "refractive index and optical absorption", "method": {"name": "r²SCAN by independent particles, moved to HSE06's gap, without excitons, local fields, phonons or spin–orbit coupling", "program": "dft", "known_error": "In our tests on 54 crystals with direct gaps over 1.2 eV, it missed the refractive index measured below the gap by 3% on average, while Abbe numbers were about a quarter too high, and absorption near the edge was often only half the measured."}, "notes": ["The onsets share the error of HSE06's gap. In our tests on 19 crystals other than halides to which it gave over 6 eV, HSE06 missed the measured gap, mostly an edge of absorption, by 0.65 eV on average, and was usually too narrow.", "The remaining notes are on the crystal's structure and ground state.", "The gap in r²SCAN is typically 20 to 30% too narrow, by our tests."], "structure": {"cell": {"a": 5.276, "c": 7.378}, "sites": [["Sr", "1a", 0, 0, 0], ["Ca", "1b", 0, 0, 0.5], ["S", "2d", "1/3", "2/3", 0.2139], ["O", "2d", "1/3", "2/3", 0.0147], ["O", "6i", 0.1807, 0.8193, 0.2812]], "relaxed_in": "r²SCAN", "starting_structure": "a calculated one from the Alexandria database"}, "values": {"refractive_index_at_long_wavelengths": 1.56, "electronic_permittivity": 2.45, "refractive_index_at_589_nm": 1.57, "refractive_index_at_589_nm_by_polarisation": {"across c": 1.57, "along c": 1.59}, "birefringence_at_long_wavelengths": 0.02, "birefringence_at_589_nm": 0.02, "abbe_number": 80, "onset_of_direct_absorption_at_1_per_μm_eV": 7.52, "onset_above_band_gap_eV": 0.37, "onset_of_direct_absorption_at_10_per_μm_eV": 8.86, "direct_absorption_at_589_nm_per_μm": 0, "efficiency_of_an_ideal_solar_cell_0.5_μm_thick_by_direct_absorption_percent": 0.0}, "ground_state": {"method": "r²SCAN", "program": "dft", "energy_above_hull_meV_per_atom": 48, "magnetic_order": "none"}, "notes_on_the_results": {"notes": ["Every transition is moved up by 1.20 eV, which makes the least direct gap 7.15 eV, as in HSE06. That is also its band gap.", "The transition across r²SCAN's least direct gap, at Γ, is forbidden or nearly so: its Kane energy 2|p|²/m is under 0.01 eV. The first transition at that point whose mean Kane energy is 1 eV or more lies 1.76 eV higher.", "Direct absorption that is under 1 per μm, but can still matter in a thick piece, begins at the least direct gap of 7.15 eV.", "Some polarisation reaches 1 per μm at 7.45 eV, and at 8.29 eV all of them do, a spread of 0.85 eV. By axis, it is first reached at 7.45 eV across c and 8.29 eV along c.", "Up to 14 eV, the mean ε₂, smoothed, has peaks of 2.3 at 10.0 eV, 4.1 at 11.8 eV and 2.9 at 12.9 eV."]}, "run_times": {"this_property": ["HSE06 single point with band energies (12 atoms, 36 k-points, bands at 3 k-points): 14 s on 16 vCPUs (AMD EPYC).", "r²SCAN single point with independent-particle optics, 2 runs (12 atoms, 108 k-points): 10 s (1 k-point for the optics, 36 empty bands) and 4.8 min (51 empty bands) on 4 vCPUs (AMD EPYC).", "Together these used 23 vCPU-minutes."]}}